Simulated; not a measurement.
{"formula": "Sr3AlSb3", "space_group": "Cmce", "property": "point defect", "of": {"defect": "Te on Sb's site", "site": ["Sb", "16g", 0.1605, 0.2115, 0.6223]}, "method": {"name": "HSE06 supercell at one k-point, with the atoms held where r²SCAN+rVV10 left them after a search in PBEsol, and corrected for its size", "program": "VASP 6.6.1, with our DFT code for the band gap and the permittivities, and pydefect 0.10.1 for the correction", "known_error": "Twenty donors' levels were 0.13 eV from measured ones on average, but the eight deeper than 0.1 eV were 0.3 off and the worst 1.2."}, "notes": ["A DX centre isn't ruled out, since the search has missed that deep state of charge −1 in other such donors. Only the nearest neighbours are listed, so longer bonds may be left out.", "A shallow level's depth isn't the hybrid's own, since the model takes its mass and permittivity from the study in r²SCAN.", "The remaining notes are on the crystal's structure and ground state.", "Without spin–orbit coupling, a narrow gap in r²SCAN+rVV10 of a compound of Sb, Te, Hg or Tl can be too wide as well as too narrow.", "With spin–orbit coupling a gap in r²SCAN+rVV10 is usually too narrow, so it needn't be nearer the real one than the gap without."], "caution": "The crystal's structure or ground state is in some doubt; see the notes after the results.", "values": {"host_band_gap_eV": 1.02, "stable_charges": [1, 0], "transition_levels": [{"charges": "+1/0", "above_valence_band_eV": 1.0, "below_conduction_band_eV": 0.03, "kind": "shallow donor"}]}, "structure": {"cell": {"a": 20.421, "b": 6.906, "c": 13.524}, "sites": [["Sr", "8f", 0, 0.1888, 0.1466], ["Sr", "16g", 0.1758, 0.1968, 0.8703], ["Al", "8d", 0.4138, 0, 0], ["Sb", "8f", 0, 0.2125, 0.3929], ["Sb", "16g", 0.1605, 0.2115, 0.6223]], "relaxed_in": "r²SCAN+rVV10", "starting_structure": "a calculated one from the Materials Project"}, "ground_state": {"method": "r²SCAN+rVV10", "program": "our DFT code", "energy_above_hull_meV_per_atom": 0, "magnetic_order": "none"}, "notes_on_the_results": {"notes": ["Charges from +1 to −1 were calculated, in a supercell of 56 atoms whose images lie 10.8 Å apart. There, at one k-point, VASP relaxed eight defect structures with PBEsol, and then, with r²SCAN+rVV10, the best at each charge that the defect held. A relaxation stops, often at its first step in the second functional, once it is predicted to gain under 4 meV more in the first or 8 meV in the second, and that gain is counted. One that runs out of steps may have up to 50 meV left. The size correction (after Kumagai and Oba) uses a static permittivity of 15.0 to 16.7 by axis. Of two sites it is on the one that is lowest at a charge of +1, by 0.38 eV in PBEsol. Its other charges were started only there, and on another site its levels may differ.", "VASP then ran HSE06 on two of the defect's structures and on the perfect cell, with the atoms held. Those are the states that were stable in r²SCAN or might become so, and the hybrid hasn't tested any other charge. The valence-band top is the perfect cell's highest level, moved by r²SCAN's step from its k-point to the true top, and the gap of 1.0 eV is HSE06's by our DFT code. These values leave out spin–orbit coupling, which narrows the ground state's gap by 0.18 eV.", "As the Fermi level rises through the gap, the defect's charge goes from +1 to 0. (+1/0) is shallow: no deeper state of its electron was found, and a hydrogen-like model with a calculated band mass of 0.46 free-electron masses binds it by roughly 0.025 eV. No negative state was found to be stable in the gap.", "Counting from the valence-band top, the study from r²SCAN+rVV10's energies, in the same gap, has (+1/0) shallow, about 0.025 eV from its own band's edge by a hydrogen-like model.", "At a charge of +1, it has 1 Al at 2.76 Å and 6 Sr at 3.40 to 3.63 Å, where Sb had 1 Al at 2.68 Å and 6 Sr at 3.35 to 3.57 Å.", "The remaining notes are on the crystal's structure and ground state.", "The ground state's band edges weren't searched for again with spin–orbit coupling, so its gap with that may be too wide."]}, "run_times": {"this_property": ["Our DFT code, r²SCAN single point (28 atoms, 12 k-points): 20 s on 4 vCPUs (Intel Xeon).", "Our DFT code, r²SCAN single point (28 atoms, 48 k-points): 72 s on 16 vCPUs (Intel Xeon).", "Our DFT code, r²SCAN single point with band energies, 3 runs (28 atoms): from 20 s (45 k-points, bands at 4 k-points) to 64 s (45 k-points, bands at 49 k-points) on 16 vCPUs (Intel Xeon), summing to 1.9 min.", "Our DFT code, HSE06 single point (28 atoms, 6 k-points): 78 s on 32 vCPUs (Intel Xeon).", "Our DFT code, r²SCAN DFPT Γ-point phonons, permittivity and Born charges with their ground state (28 atoms, 45 k-points, 128-point k-mesh for the field's response in a reduced basis): 33 min on 32 vCPUs (Intel Xeon).", "pydefect, finite-size charge corrections, 9 runs: 2 to 3 s each on 4 vCPUs (AMD EPYC), summing to 19 s.", "Its runs, timed or not, include those on the perfect crystal, and the semilocal search for the defect's structures."]}}